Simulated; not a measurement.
{"formula": "Ba2Pd3AuBi4", "space_group": "P-4m2", "property": "optical response and colour of a metal", "method": {"name": "r²SCAN+rVV10", "program": "dft", "known_error": "In our tests on 21 metals, its reflectance near 633 nm missed the measured one by 4 percentage points in the median, but by 19 to 28 in copper, TiN and AuAl₂, and in an earlier test by 38 in VN."}, "notes": ["The spectrum is that of independent particles, without local fields or spin–orbit coupling. The free electrons' damping isn't calculated, but taken as 0.1 eV. The transitions between bands are smeared by 0.1 eV, and their lifetimes, which would smooth peaks and dips, are left out.", "A reflectance is a flat surface's at normal incidence, and the colour is that of its mirror reflection in daylight. They and ε are means over polarisations. The film is free-standing and has that mean ε, and the sunlight is AM1.5G. The sphere is far smaller than the wavelength, and a value for a range is a mean over photon energy.", "The lowest plasmon is taken as the first energy at which ε₁ rises through zero with an ε₂ under 2, or under 5 if that zero is sharp. The strongest peak of energy loss can lie far higher. Over 8 eV ε₁ often grazes zero, so the plasmon can be many eV wide, and another zero could have counted. Its energy hasn't been tested against measurement."], "values": {"unscreened_plasma_energy_of_free_electrons_eV": 3.94, "least_unscreened_plasma_energy_over_polarisations_eV": 2.76, "polarisation_of_plasmon_and_onset": "across c", "lowest_plasmon_eV": 10.88, "interband_onset_eV": null, "reflectance_percent": {"450 nm": 40, "550 nm": 43, "633 nm": 48, "650 nm": 49}, "permittivity_at_633_nm": {"ε1": -1.9, "ε2": 11}, "interband_ε2": {"0.5 eV": 65, "0.75 eV": 45, "1 eV": 29, "1.25 eV": 21, "1.5 eV": 13, "2 eV": 10, "3 eV": 8.7, "5 eV": 6.9}, "plasmonic_quality_−ε1/ε2_at_633_nm": 0.18, "colour_CIELAB": {"L*": 72, "a*": 2, "b*": 4, "C*": 5}, "sunlight_absorbed_by_an_opaque_piece_percent": 43, "daylight_through_a_10_nm_film_percent": 40, "width_of_hyperbolic_range_eV": 0.0, "absorption_of_a_small_sphere_in_water_um2_per_um3": {"400 to 700 nm": 24, "700 to 1350 nm": 7.9}, "mean_interband_ε2_from_800_to_2500_nm": 32}, "structure": {"cell": {"a": 4.919, "c": 10.97}, "sites": [["Ba", "2g", 0, 0.5, 0.2408], ["Pd", "1a", 0, 0, 0], ["Pd", "2g", 0, 0.5, 0.621], ["Au", "1b", 0.5, 0.5, 0], ["Bi", "1c", 0.5, 0.5, 0.5], ["Bi", "1d", 0, 0, 0.5], ["Bi", "2g", 0, 0.5, 0.8698]], "relaxed_in": "r²SCAN+rVV10", "starting_structure": "a calculated one from the Alexandria database"}, "ground_state": {"method": "r²SCAN+rVV10", "program": "dft", "energy_above_hull_meV_per_atom": 18, "magnetic_order": "none"}, "notes_on_the_results": {"notes": ["The free electrons' plasma energy is 3.94 eV (4.4 across c and 2.8 along c). The plasmon is given for light polarised across c, where the crystal conducts best. That polarisation's ε₁ first rises through zero at 2.99 eV, but with an ε₂ of 7.9 that is too damped to count as a plasmon. The lowest zero that is sharp, or has little loss, is the plasmon at 10.88 eV.", "For light polarised across c, the ε₂ of the transitions between bands is already over 1 at 0.3 eV, the lowest energy that is looked at, so no onset is given. A clear window, in which it stays under 1 just above the plasmon, is looked for only where the plasmon lies under 5 eV.", "The absorption of a small sphere of it in water has no strong, clear peak between 0.5 and 5 eV, but rises to 64 μm² per μm³ by 5 eV. The sphere's plasmon needs ε₁ near −3.5 and a small ε₂.", "From 4.45 eV to 5.31 eV, ε₁ is negative for one polarisation and positive for another, and that is the widest of several such stretches. But to count as hyperbolic it has to be larger in size than ε₂ in both, and no such range is 0.05 eV wide. Within that stretch it comes nearest at 4.64 eV, where ε is −0.93 + 8.1i across c and 0.89 + 8.0i along c."]}, "run_times": {"this_property": ["r²SCAN+rVV10 single point with independent-particle optics (10 atoms, 256 k-points, 128-point k-mesh for the optics, 176 bands, k·p interpolation between the k-points): 2.5 min on 4 vCPUs (AMD EPYC)."]}}